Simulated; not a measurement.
{"step": "RhI* → Rh* + I*", "face": "Rh(111)", "about": "Part of a network of reactions for the thermal atomic layer deposition of Rh on itself. The slab was cut from the crystal at rev-vdW-DF2's lattice (a = 3.811 Å), and is 6.6 Å thick, with its lowest 50% of atoms held. In rev-vdW-DF2's tests of this slab with Cl, CO and an adatom, a finer k-mesh than the energies' moved an energy of adsorption by up to 0.01 eV (0.6%), a wider cell (where the site was the same) by 0.04 eV (2.1%), and more held layers by 0.06 eV (3.0%), where the percentages are of those energies' mean size. The clean slab has no moment in rev-vdW-DF2, but r²SCAN+rVV10 has a magnetic state that is 3 meV an atom lower, which isn't used.", "method": "Plane-wave PAW DFT in our DFT code. rev-vdW-DF2 made the structures and vibrations, from starts that learned potentials proposed, and r²SCAN+rVV10, optB88-vdW and RPBE are single points on those structures. optB88-vdW is close kin to rev-vdW-DF2, so their agreement shows little, and RPBE has no dispersion, so it binds large fragments too weakly. A star marks what is adsorbed. Each fragment is alone in its cell on a clean face, where a film that grows is crowded and rough. Energies are electronic, with no zero-point energy unless they say so. The slab is Rh64, with its lowest 32 atoms held, in a cell of 1.01 nm² by 22.5 Å, with a dipole correction. Its k-mesh is 2×2 shifted for structures and 3×3 shifted for energies, which are extrapolated from a Gaussian smearing of 0.2 eV. Each energy had a search for lower electronic states. rev-vdW-DF2's also tested for a magnet, and the other methods have spin only where it found one. Wavenumbers are with the slab held still, so by the reduced mass the stretch of a bond to one of its atoms is too low, by up to about half where that atom is much the lighter. Reactants and products are each at their lowest found, and apart, from runs that aren't among those timed here. Atoms count as bonded within 1.22 times the sum of their covalent radii plus 0.1 Å, and hollows of different stacking aren't told apart.", "search": "The learned potential PET-MAD began 18 scans and 40 guesses with the bonds half made, and refined the lowest, which it also tried at 24 other places. Another learned potential climbed from 32 copies of the lowest tops. DFT tried 4 of the lowest paths, and a lower one may exist. Moves between sites and conformers are taken to be faster than the step. One calculator jumped between all these structures, which is the likely cause of any warning on its trajectory's energy.", "known_errors": ["Against 15 barriers of small molecules on Ru, Rh, Ir and NiAl, derived from measurements (three are those of functionals that match molecular beams, one of them RPBE), the mean absolute error was 0.41 eV (46% of the mean size) in rev-vdW-DF2, 0.50 (55%) in r²SCAN+rVV10, 0.35 (39%) in optB88-vdW and 0.16 (18%) in RPBE. On average rev-vdW-DF2 put the 7 from the gas 0.56 eV (77%) too low, the 5 splittings on the surface 0.29 eV (31%) too low and the 3 recombinations 0.28 eV (22%) too high. In rev-vdW-DF2, 29 differences between them of over 0.2 eV (0.87 on average) were 58% off, and 86% had the right sign. So rev-vdW-DF2 missed our pass mark (0.2 eV and 25%, with differences under 50% off and 85% right in sign). RPBE met it. Trends between faces are barely tested. No measured case had a halogen, a precursor or a large ligand, or was on Mo or a silicide.", "In all 26 whole reactions that were checked against tabulated enthalpies (of metal halides, carbonyls and RuO₄), all four methods put the way from the gaseous precursor to the film too far uphill, by a mean 1.6 to 1.9 eV a molecule (47% to 57% of the mean size). Their spread doesn't show this error, and how it's shared among the steps is unknown.", "A random 162 steps were searched again on PET-MAD alone, about three times as hard and from another seed. In rev-vdW-DF2 its top was over 0.1 eV lower (about 14% of a typical barrier) in 24, and that much higher in 11. Only 10 of the lower ones were converged saddles that lead to the products, and those were at most 0.5 eV lower.", "As a test of the program alone, VASP made r²SCAN+rVV10 single points on the same structures for 1099 steps of smaller fragments without spin. Its barriers differed from our DFT code's by a mean 0.004 eV (0.6% of their mean size), and by at most 0.03."], "outcome": "The top is a saddle that was converged on DFT's forces, with a negative curvature along its mode. DFT relaxations from its two sides gave the structures before and after it. Those could stop at 0.05 eV/Å, so either may be a shelf and no true minimum.", "top_above_the_reactants_eV": {"rev-vdW-DF2": 0.17, "r²SCAN+rVV10": 0.17, "optB88-vdW": 0.16, "RPBE": 0.19, "range": "0.03 eV, 17% of their mean size (0.01 eV without RPBE)"}, "reaction_energy_eV": {"rev-vdW-DF2": 0.04, "r²SCAN+rVV10": 0.03, "optB88-vdW": 0.03, "RPBE": 0.04, "range": "0.01 eV, of values near zero (0.01 eV without RPBE)", "signs": "too near zero to tell"}, "rates": {"about": "By transition-state theory, at kT/h over the highest in free energy of the top and the two sides, with no tunnelling, diffusion or count of equivalent paths. Where two fragments meet, a constant is per site, and is to be multiplied by both coverages. The adsorbate's atoms vibrate harmonically on a rigid slab, with imaginary modes and those under 50 cm⁻¹ raised to that, which understates the entropy of what is loosely bound.", "°C": [200, 300, 400], "forward": {"rev-vdW-DF2_zero_point_change_to_the_top_eV": 0.0, "rev-vdW-DF2_prefactor_over_the_top_at_300_°C_per_s": "1.9e+12", "log10_rate_constant_per_s": {"rev-vdW-DF2": [10.5, 10.8, 11.0], "r²SCAN+rVV10": [10.5, 10.8, 11.0], "optB88-vdW": [10.6, 10.9, 11.1], "RPBE": [10.3, 10.7, 10.9], "range": [0.3, 0.2, 0.2], "range_without_RPBE": [0.1, 0.1, 0.1]}}, "backward": {"rev-vdW-DF2_zero_point_change_to_the_top_eV": -0.01, "rev-vdW-DF2_prefactor_over_the_top_at_300_°C_per_s": "2.7e+12", "log10_rate_constant_per_s": {"rev-vdW-DF2": [11.0, 11.3, 11.5], "r²SCAN+rVV10": [10.9, 11.2, 11.4], "optB88-vdW": [11.1, 11.3, 11.5], "RPBE": [10.9, 11.2, 11.4], "range": [0.2, 0.1, 0.1], "range_without_RPBE": [0.2, 0.1, 0.1]}}}, "in_rev-vdW-DF2": {"apart": {"RhI*": "Rh to 3 Rh; I to 3 Rh", "Rh*": "Rh to 3 Rh", "I*": "I to 3 Rh"}, "along_the_path": {"before": {"eV_against_the_top_on_the_structures_mesh": -0.14, "parting_Rh1–I2_Å": 2.68, "bonded": "Rh to 3 Rh; I to 3 Rh"}, "top": {"eV_against_the_top_on_the_structures_mesh": 0.0, "parting_Rh1–I2_Å": 3.4, "bonded": "Rh to 4 Rh; I to 3 Rh"}, "after": {"eV_against_the_top_on_the_structures_mesh": -0.11, "parting_Rh1–I2_Å": 4.2, "bonded": "Rh to 3 Rh; I to 3 Rh"}}, "at_the_top": {"bonds_to_the_slab_Å": {"Rh1–Rh(s)": [2.4, 2.43, 2.83, 3.0], "I2–Rh(s)": [2.65, 2.67, 2.75]}, "bader_charge_e": -0.02, "bader_charges_e": {"Rh1": 0.01, "I2": -0.04}, "work_function_eV": {"clean": 5.43, "with_it": 4.81}, "d_band_centre_of_the_bonded_atoms_when_clean_eV": -1.77, "largest_move_of_a_slab_atom_Å": 0.13, "wavenumbers_cm-1": "51i 48 72 113 124 187", "structure_Å": "Rh1 0.00 0.00 1.90; I2 2.03 2.71 2.20; Rh(s) -1.87 -1.10 0.08; Rh(s) 0.87 -1.22 -0.01; Rh(s) -0.62 1.31 -0.01; Rh(s) 2.11 1.12 0.08; Rh(s) 3.51 3.56 0.05; Rh(s) 0.74 3.60 0.04"}}, "run_times": ["a search for a fragment's poses with the learned potential PET-MAD (66 atoms): 90 s on 16 vCPUs (AMD EPYC).", "a search for a step's saddles with the learned potential PET-MAD (66 atoms): 392 s on 16 vCPUs (AMD EPYC).", "rev-vdW-DF2 search for a saddle and its ends in our DFT code, with the learned potential PET-MAD choosing the steps, 2 runs (66 atoms): 275 to 840 s each on 16 vCPUs (AMD EPYC).", "rev-vdW-DF2 relaxation of a slab in our DFT code (64 atoms): 27 s on 16 vCPUs (AMD EPYC).", "rev-vdW-DF2 single point on a slab in our DFT code, with a search for lower electronic states, 3 runs (64 to 66 atoms): 21 to 358 s each on 16 vCPUs (AMD EPYC).", "r²SCAN+rVV10 single point on a slab in our DFT code, with a search for lower electronic states, 2 runs (64 to 66 atoms): 103 to 204 s each on 16 vCPUs (AMD EPYC).", "optB88-vdW single point on a slab in our DFT code, with a search for lower electronic states, 2 runs (64 to 66 atoms): 43 to 64 s each on 16 vCPUs (AMD EPYC).", "RPBE single point on a slab in our DFT code, with a search for lower electronic states, 2 runs (64 to 66 atoms): 26 to 52 s each on 16 vCPUs (AMD EPYC).", "searches for saddles and their ends with a learned potential, and not DFT (66 atoms): 3 s on one shared H100.", "rev-vdW-DF2 force constants of an adsorbate by finite differences in our DFT code (66 atoms): 159 s on 16 vCPUs (AMD EPYC)."]}